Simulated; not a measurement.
{"formula": "Nb3Sn", "space_group": "Pm-3n", "property": "sound speeds, the Debye temperature, and rough estimates of the thermal conductivity", "method": {"name": "Christoffel's equation for sound, starting from the crystal as relaxed in vdW-DF3-opt2", "program": "VASP 6.6.1", "run_in": "vdW-DF3-opt2", "by_quantity": ["Debye temperature, longitudinal speed of sound, transverse speed of sound: vdW-DF3-opt2, from the elastic constants"], "in_general": "The elastic constants, from strained cells in the ground state's own method, give the speeds and the Debye temperature. Cahill's model gives the conductivity of a glass, and Slack's formula a rough one for the crystal, with no scattering calculated and the anharmonicity guessed from Poisson's ratio. In our test on 51 measured crystals, with r²SCAN's elastic constants, Slack's was typically off by a factor of 2.6, either way. The ground state's own program gives the stresses. Our own scripts fit the elastic constants to them, and apply the published formulas."}, "values": {"longitudinal_sound_speed_of_a_polycrystal_in_km/s": 4.93, "shear_sound_speed_of_a_polycrystal_in_km/s": 1.94, "Debye_mean_of_the_sound_speeds_in_km/s": 2.19, "highest_sound_speed_in_any_direction_in_km/s": 5.07, "lowest_sound_speed_in_any_direction_in_km/s": 1.78, "acoustic_impedance_of_a_polycrystal_in_MRayl": 44.1, "Debye_temperature_from_the_elastic_constants_in_K": 247, "least_lattice_thermal_conductivity_at_300_K_by_Cahill's_model_in_W/(m_K)": 0.64, "lattice_thermal_conductivity_at_300_K_by_Slack's_formula_in_W/(m_K)": null}, "structure": {"cell": {"a": 5.283}, "sites": [["Nb", "6c", 0.25, 0, 0.5], ["Sn", "2a", 0, 0, 0]], "relaxed_in": "vdW-DF3-opt2", "starting_structure": "a measured one from the Crystallography Open Database"}, "notes_on_the_results": {"notes": ["Sound, from the elastic constants by VASP's vdW-DF3-opt2: in a polycrystal 4.93 km/s lengthwise and 1.94 in shear, from a bulk modulus of 172 GPa, a shear modulus of 33.6 GPa and a density of 8.95 g/cm³. Its acoustic impedance is 44.1 MRayl.", "The three waves' speeds in km/s are 5.07, 1.78 and 1.78 along a. Over all directions they range from 1.78 to 5.07.", "Debye temperature: 247 K, from a mean speed of 2.19 km/s, which is over the single crystal's directions and weights the slowest waves most.", "Cahill's model gives 0.64 W/(m K) at 300 K for the conductivity that its lattice would have as a glass, which is roughly the least that it could have.", "In vdW-DF3-opt2 it is a metal, whose electrons carry and scatter heat, so Slack's estimate is left out."]}, "run_times": {"this_calculation": ["The learned potential PET-OMat, finite-difference Hessian to precondition DFT's relaxation, 2 runs (8 atoms): 11 to 12 s each on 4 vCPUs (Intel Xeon).", "VASP, vdW-DF3-opt2 relaxation in a fixed cell for the elastic constants, 2 runs (8 atoms, 13×13×13 k-mesh): 41 min (6 steps) and 59 min (7 steps) on 16 vCPUs.", "Together these used 27 vCPU-hours."]}}